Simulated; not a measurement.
{"formula": "Ca15NiIr4O24", "space_group": "C2", "property": "band gap", "method": {"name": "HSE06, without phonons or spin–orbit coupling", "program": "The DFT code (and the DFT code for the ground state's spin–orbit coupling)", "known_error": "In our tests on 44 magnetic insulators of 3d metals, HSE06 missed the measured gap, mostly an edge of absorption, by 0.7 eV on average, and was usually too wide."}, "notes": ["Whether the gap is direct is left open, since the calculated cell is nearly 2 copies of a smaller one, whose bands it folds together.", "HSE06 with spin–orbit coupling isn't set up here for magnets.", "Spin–orbit coupling, which is left out, may change this gap.", "An atomic sphere holds only a third to three quarters of a 4d or 5d ion's spin.", "The remaining notes are on the crystal's structure and ground state.", "The ground state's two gaps alone don't show whether spin–orbit coupling has inverted the bands.", "The magnetic orders were compared without spin–orbit coupling, which is strong on Ir, and can change which is lowest.", "r²SCAN+U can choose the wrong magnetic order, or give one to a crystal that really has none."], "caution": "Some of these results are doubtful; see the notes after them.", "structure": {"cell": {"a": 9.133, "b": 9.336, "c": 12.966, "beta": 91.13}, "sites": [["Ca", "2a", 0, 0, 0], ["Ca", "2a", 0, 0.3634, 0], ["Ca", "2b", 0, 0.3566, 0.5], ["Ca", "4c", 0.0026, 0.4993, 0.25], ["Ca", "4c", 0.0015, 0.1371, 0.255], ["Ca", "4c", 0.1766, 0.8239, 0.3227], ["Ca", "4c", 0.1801, 0.6824, 0.0703], ["Ca", "4c", 0.1821, 0.6831, 0.567], ["Ca", "4c", 0.1815, 0.8175, 0.8189], ["Ni", "2b", 0, 1.0046, 0.5], ["Ir", "4c", 0.2485, 0.0011, 0.6232], ["Ir", "4c", 0.2501, 0.5006, 0.874], ["O", "4c", 0.0606, 0.8944, 0.638], ["O", "4c", 0.0623, 0.8892, 0.1568], ["O", "4c", 0.0665, 0.6134, 0.4018], ["O", "4c", 0.064, 0.6129, 0.9026], ["O", "4c", 0.1216, 0.1695, 0.5812], ["O", "4c", 0.1316, 0.3249, 0.8364], ["O", "4c", 0.1311, 0.1761, 0.0879], ["O", "4c", 0.1313, 0.3238, 0.3382], ["O", "4c", 0.2331, 0.9428, 0.4756], ["O", "4c", 0.24, 0.5659, 0.7271], ["O", "4c", 0.2418, 0.9355, 0.9781], ["O", "4c", 0.2459, 0.5611, 0.2276]], "relaxed_in": "r²SCAN+U (U = 2.4 eV on Ni)", "starting_structure": "a calculated one from the Materials Project"}, "values": {"band_gap_eV": 1.14, "gap_type": null, "least_direct_gap_eV": null, "band_gap_with_spin_orbit_eV": null, "sizes_of_the_largest_moments_within_atomic_spheres_μB": {"Ni": 1.69, "Ir": 0.5}}, "ground_state": {"method": "r²SCAN+U", "program": "The DFT code, and the DFT code for spin–orbit coupling, in r²SCAN's locally collinear form", "energy_above_hull_meV_per_atom": 42, "band_gap_eV": 0.0, "band_gap_with_spin_orbit_eV": 0.28, "magnetic_order": "ferrimagnetic", "kind_of_order_is_decided_in_this_method": false}, "notes_on_the_results": {"notes": ["HSE06 can hold up moments and open a false gap in a compound of a 4d or 5d metal that is really a metal, as many ruthenates and molybdates are.", "The structure was relaxed as a metal's, since r²SCAN+U leaves it no gap.", "The remaining notes are on the crystal's structure and ground state.", "The magnetic order is undecided, since the lowest states are too close to rank with confidence.", "The crystal comes out as a metal with its U, which suits insulators: a U favours moments, and an order of charges or orbitals that would open a gap can be missed.", "That build's U acts on slightly different orbitals, and its runs started from the ground state's moments, but not from its filling of the orbitals. The run with the coupling has a gap of 0.28 eV, and the ground state has none without it, where one under 0.05 eV counts as none. With the coupling, single spins ended up to 48° from their starting order and axis, so its changes include that. The spins' common axis was held where it started, and another may be lower in energy. Of the run without the coupling, the DFT code warned, as it usually does for a metal with a U, that a state with another order of spins, orbitals or charges may be lower and have a gap.", "With spin–orbit coupling, Ir's spin density can point many ways within each atom, and r²SCAN has no unique form for that. The run with it takes the locally collinear form, which follows the spin's direction at each point. The gap and Ir's spin can depend strongly on that choice, and on the code. The projected form, which is the DFT code's default and takes only the spin along one axis, tends to give narrower gaps, and the multicollinear form wider ones. None is known to be the most accurate."]}, "run_times": {"this_property": ["HSE06 single point with band energies, 2 runs (44 atoms, 30 k-points, spin-polarised): 7.3 min (bands at 5 k-points) and 8.5 min (bands at 10 k-points) on 32 vCPUs (Intel Xeon)."]}}